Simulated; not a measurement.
{"formula": "Na3Pm2HoSe6", "space_group": "C2/m", "property": "relaxed structure and formation energy", "method": {"name": "r²SCAN+rVV10", "program": "our DFT code"}, "notes": ["A learned potential took the relaxation's first steps, and DFT finished it. No distortion of lower symmetry was looked for, except any that an order of spins or orbitals brings, so the crystal may be unstable against one.", "The hull is built from a list of measured and predicted phases of these elements, in the same method. Most of those were relaxed by a learned potential and then loosely by DFT, which in a few left the potential's cell as it was.", "The density takes Pm's mass number as 145.", "A label such as Na1 counts that element's sites, in the structure's order.", "The formation energy is relative to bcc Na, double hcp Pm, hcp Ho (taken without spin, though weak 5d moments would lower that metal by about 20 meV per atom in r²SCAN with 4f frozen) and trigonal Se.", "Our list of phases has no other structure of this formula, so none was compared.", "Pm and Ho are calculated as trivalent, with their 4f electrons held in the core, so those moments and levels are left out. Their PAW files are pslibrary's, regenerated with an added f projector that was set by agreement with VASP.", "Holding 4f in the core leaves false steps in formation energy from one lanthanide to the next. The energy above the hull mostly cancels these steps. A frozen 4f shell overstates the lanthanides' contraction. In our r²SCAN tests against measured cells, insulators' volumes were typically 2% too large with Pr or Nd and 1 to 2% too small with Dy to Tm, against 0.5% too large with Y, La or Lu.", "Promethium has no stable isotope, so this crystal is radioactive.", "The gap in r²SCAN+rVV10 is usually too narrow, but the 4f levels that are left out, above all Pr's and Tb's, can really lie inside a wide gap, and make the real one narrower still."], "structure": {"cell": {"a": 7.228, "b": 12.519, "c": 7.284, "beta": 109.34}, "sites": [["Na", "2a", 0, 0, 0], ["Na", "4g", 0, 0.3322, 0], ["Pm", "4h", 0, 0.1664, 0.5], ["Ho", "2d", 0, 0.5, 0.5], ["Se", "4i", 0.2534, 0, 0.7361], ["Se", "8j", 0.2416, 0.3372, 0.7366]], "relaxed_in": "r²SCAN+rVV10", "before_relaxation": {"source": "a calculated one from the Alexandria database", "space_group": "C2/m", "cell": {"a": 7.296, "b": 12.639, "c": 7.424, "beta": 109.14}, "sites": [["Na", "2a", 0, 0, 0], ["Na", "4g", 0, 0.3325, 0], ["Pm", "4h", 0, 0.1665, 0.5], ["Ho", "2d", 0, 0.5, 0.5], ["Se", "4i", 0.2515, 0, 0.7321], ["Se", "8j", 0.2406, 0.3369, 0.7328]]}}, "values": {"formation_energy_eV_per_atom": -1.975, "energy_above_hull_meV_per_atom": 3, "band_gap_eV": 2.11, "gap_is_direct": false, "least_direct_gap_eV": 2.51, "density_g_per_cm3": 5.33, "volume_Å3_per_atom": 25.91, "magnetic_order_without_4f_moments": "none", "dimensions_of_bonding": 3, "is_polar": false, "nearest_neighbours_Å": {"Ho–Se": 2.86, "Pm–Se": 2.93, "Na–Se": 2.99}, "neighbours": {"Na1": "6 Se (4 at 2.99 and 2 at 3.06 Å) [NaSe₆ octahedron, angles 86 to 94°]", "Na2": "6 Se (2 at 2.99, 2 at 3.00 and 2 at 3.05 Å) [NaSe₆ octahedron, angles 86 to 93°]", "Pm": "6 Se at 2.93 Å [PmSe₆ octahedron]", "Ho": "6 Se at 2.86 Å [HoSe₆ octahedron]", "Se1": "1 Ho at 2.86 Å, 2 Pm at 2.93 Å and 3 Na (2 at 3.00 and 1 at 3.06 Å)", "Se2": "1 Ho at 2.86 Å, 2 Pm at 2.93 Å and 3 Na (2 at 2.99 and 1 at 3.05 Å)"}, "lowest_mixture_of_other_formulas": [{"formula": "NaPmSe2", "space_group": "R-3m", "share_of_atoms": 0.667, "formation_energy_eV_per_atom": -1.969, "structure_is_by_analogy": true}, {"formula": "NaHoSe2", "space_group": "R-3m", "share_of_atoms": 0.333, "formation_energy_eV_per_atom": -1.994, "structure_is_from": "the Materials Project"}], "energy_above_that_mixture_meV_per_atom": 3}, "notes_on_the_results": {"notes": ["Through its 6 Se, each Na shares edges with 6 Na, 4 Pm and 2 Ho, and corners with 4 Pm and 2 Ho. Through its 6 Se, Pm shares edges with 6 Na, 3 Pm and 3 Ho, and corners with 6 Na. Through its 6 Se, Ho shares edges with 6 Na and 6 Pm, and corners with 6 Na.", "No moments survive from a start with parallel spins.", "The band gap is indirect, from Γ to the zone-boundary point k = (0, 1, 0). The least direct gap lies at the zone-boundary point k = (0.5, 0.5, −0.5). Here k is in the reciprocal axes of the conventional cell."], "on_the_method": {"known_error": "On compounds with a large volume per atom in our tests, it missed measured formation enthalpies by 0.06 eV per atom and volumes by 1.7% on average. Its competing phases and elements may have used any of our builds. Put on one zero, their energies agreed within 0.13 meV per atom in nine of ten, but about one magnetic run in fifty ended in another state."}}, "run_times": {"relaxation_and_ground_state": ["The learned potential PET-OMat, first guess at the structure, which DFT may not use (12 atoms): 10 s on 4 vCPUs (AMD EPYC).", "Our DFT code, r²SCAN+rVV10 single point (12 atoms, 40 k-points, spin-polarised): 21 s on 4 vCPUs (Intel Xeon).", "Our DFT code, r²SCAN+rVV10 single point (12 atoms, 5×5×5 k-mesh): 7 s on 16 vCPUs (Intel Xeon).", "Our DFT code, r²SCAN+rVV10 relaxation (12 atoms, 40 k-points, 5 steps): 8 s on 16 vCPUs (Intel Xeon).", "Our DFT code, r²SCAN+rVV10 single point with band energies, 2 runs (12 atoms, 32 k-points): 11 s (bands at 79 k-points) and 12 s (bands at 62 k-points) on 16 vCPUs (Intel Xeon).", "Our DFT code, r²SCAN+rVV10 single point with band energies (12 atoms, 32 k-points, bands at 17 k-points): 22 s on 4 vCPUs (Intel Xeon).", "Together these used 14 vCPU-minutes."]}}